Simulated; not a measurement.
{"conductor": "TiSi (FeB type)", "space_group": "Pnma", "grain_boundary": "asymmetric 93° boundary (-1 -1 0)/(1 4 -3)", "series": ["Asymmetric high-angle grain boundaries in TiSi (FeB type)"], "method_of_the_energies": "Plane-wave PAW DFT in our DFT code, at 0 K, without vibrations or spin–orbit coupling. The periodic cell has 320 atoms, and two boundaries about 16 Å apart, which an inversion makes alike. r²SCAN relaxed its atoms (to 0.015 eV/Å, on a coarser mesh, and without the program's test for saddles) and its third vector. The energies are single points on a mesh of 14 k-points in the whole zone, in a single layer along the normal, with a Gaussian smearing of 0.15 eV extrapolated to none, and with the search for lower electronic states on. Those in PBEsol and RPBE are on r²SCAN's structures, scaled evenly to each method's own bulk volume. The plane waves fade out smoothly around 450 eV in r²SCAN, 450 eV in PBEsol and 450 eV in RPBE. The boundary's energy is the excess over the perfect crystal, strained as each grain is, on the same k-points in the plane, so that much of their error cancels.", "method_of_the_resistance": "Landauer transmission at zero bias between two semi-infinite perfect crystals, from plane-wave PAW DFT in our DFT code, in r²SCAN, PBEsol and LAK (the meta-GGA of Lebeda, Aschebrock and Kümmel), all on one structure. The junction's potential comes from a slab of 464 atoms, with about 15 Å or more of each crystal, k-points that span 38 Å or more, a Gaussian smearing of 0.1 eV and no search for lower electronic states. Each crystal's potential comes from a bulk run of its own. The plane waves fade out smoothly around 360 eV in r²SCAN, 330 eV in PBEsol and 570 eV in LAK. The conductance per area, G, is averaged over the electrons' energies at 300 K, with the atoms at rest, and is summed over 38 inequivalent k-points in r²SCAN, on a fixed mesh of 12×6. With G₁ and G₂ the perfect crystals' ballistic conductances, the specific resistance is 1/G − (1/G₁ + 1/G₂)/2, a formula that takes the arriving electrons' directions to be randomised. 1 fΩ m² is 10⁻¹⁵ Ω m². The junction is one boundary of the periodic cell, cut midway to the next on each side, and not relaxed again. The program's second, refined self-consistent run was left out.", "structure_found_by": "Learned potentials only proposed the structures. 4 independent searches, and one more from their best, made 7,169 trials on the learned PET-MAD-XS, many with annealing, that varied the grains' slide and the boundary's number of atoms, and exchanged unlike atoms, at the crystal's own composition. The learned PET-MAD ranked the best, and another learned potential annealed the lowest again. r²SCAN relaxed 20 candidates, and this is the lowest that ended soundly, as the relaxation's mesh ranked them. No larger repeat was tried, and the search kept the boundary to a layer about 10 Å thick.", "tests": "These tests began from our usual meshes, which have a single layer of k-points along the normal. We tested one randomly drawn high-angle boundary in each of nine conductors, in r²SCAN. Grains about 1.7 times as thick changed the energy by at most 3%. Outside MoSi2, they changed the resistance by 4% in Cu and by under 2% in the rest. In six, 18 Å of each crystal in place of 11, and a finer sum over k-points, each changed the resistance by under 1%. MoSi2's changed by 7% with a longer slab and by 2% with a finer sum. Searches twice as long, from other seeds, changed the energy by at most 1.9% for eight boundaries in elemental metals and eight in compounds, but two of their resistances by 5 and 9%. For one boundary each in CoAl, RhAl, IrAl, NiSi and NiSi2, 22 Å of each crystal in place of 15 changed the resistance by at most 0.4%, though a crystal's potential had strayed by up to 0.5 eV. On 15 ordered grain boundaries in 11 conductors, 25 Å of each crystal in the slab changed the resistance by at most 0.5%. As a second code, SIESTA with TBtrans repeated 21 of our smaller general boundaries and faults in PBEsol, on the same structures and by the same formula. Of those, 9 had guests, and all were drawn at random. Our DFT code's whole resistance differed from SIESTA's by a median 0.9%, and by at most 19%.", "lab_check": "We found no usable measurement of the resistance of a boundary or fault in such a compound. On elemental metals' clean boundaries this method missed its lab check, as in earlier studies, since real polycrystals resisted up to several times as much. These energies haven't been compared with measurements.", "geometry": {"chosen": "At random, from the boundaries with unlike planes on the two sides that fit a small periodic cell, are turned by over 15° and lie over 10° from a symmetric one. It stands for a general boundary, but isn't a draw from a real film's.", "lower grain": {"plane": "(-1 -1 0)", "along_x": "[1 -1 -1]"}, "upper grain": {"plane": "(1 4 -3)", "along_x": "[1 -1 -1]"}, "disorientation_deg": 93, "that_smallest_equivalent_rotation's_axis_from_the_boundary's_normal_deg": 32, "largest_strain_of_either_grain_in_the_plane_percent": 0.48, "r²SCAN_lattice_constants_A": [6.506, 3.631, 4.99]}, "doubts": ["Some of these results are doubtful; see the notes after them."], "energy_J_m2": {"r²SCAN": 1.53, "PBEsol": 1.48, "RPBE": 1.35}, "resistance": {"r²SCAN": {"specific_resistance_fOhm_m2": 5.71, "conductance_per_fOhm_m2": 0.1023, "perfect_crystal's_ballistic_conductance_per_fOhm_m2": {"lower grain": 0.244, "upper grain": 0.248}, "percent_of_channels_reflected": {"lower grain": 58.1, "upper grain": 58.7}, "percent_that_must_reflect_for_want_of_a_channel_at_the_same_wavevector_of_this_cell": {"lower grain": 16.0, "upper grain": 18.0}, "change_in_the_resistance_on_every_other_k_point_percent": 1.9}, "PBEsol": {"specific_resistance_fOhm_m2": 5.45, "conductance_per_fOhm_m2": 0.1068, "perfect_crystal's_ballistic_conductance_per_fOhm_m2": {"lower grain": 0.255, "upper grain": 0.257}, "percent_of_channels_reflected": {"lower grain": 58.1, "upper grain": 58.4}, "percent_that_must_reflect_for_want_of_a_channel_at_the_same_wavevector_of_this_cell": {"lower grain": 16.0, "upper grain": 17.0}, "change_in_the_resistance_on_every_other_k_point_percent": 0.7}, "LAK": {"specific_resistance_fOhm_m2": 5.78, "conductance_per_fOhm_m2": 0.1009, "perfect_crystal's_ballistic_conductance_per_fOhm_m2": {"lower grain": 0.24, "upper grain": 0.244}, "percent_of_channels_reflected": {"lower grain": 58.0, "upper grain": 58.6}, "percent_that_must_reflect_for_want_of_a_channel_at_the_same_wavevector_of_this_cell": {"lower grain": 17.0, "upper grain": 18.0}, "change_in_the_resistance_on_every_other_k_point_percent": -0.6}}, "its_range_across_methods_as_percent_of_their_mean": 5.8, "resistivity_that_one_such_boundary_across_a_line_every_10_nm_would_add_uOhm_cm": {"r²SCAN": 57.1, "PBEsol": 54.5, "LAK": 57.8}, "resistance_over_that_of_a_wall_that_scatters_every_electron_at_random": {"r²SCAN": 1.4, "PBEsol": 1.4, "LAK": 1.4}, "copper_by_the_same_methods": {"of": "the mean of six asymmetric high-angle grain boundaries", "specific_resistance_fOhm_m2": {"r²SCAN": 0.185, "PBEsol": 0.184, "LAK": 0.19}, "this_one's_over_that": {"r²SCAN": 31, "PBEsol": 30, "LAK": 30}}, "another_form_of_this_boundary": {"about": "In r²SCAN, the highest form on which one of the searches ended, as the relaxation's mesh ranked them.", "energy_J_m2": 1.63, "specific_resistance_fOhm_m2": 6.17}, "the_boundary": {"about": "In r²SCAN, against the perfect crystal with as many atoms. An atom is disturbed if its dozen or so nearest neighbours lie, as a root mean square, over 0.24 Å from their places on either side, where one of the wrong element counts as missing.", "repeat's_area_A2": 148.9, "excess_volume_A3_per_A2": 0.16, "disturbed_atoms_per_nm2": 43.0, "thickness_of_their_layer_A": 8.5, "change_in_pairs_within_2.97_A_per_nm2": {"Si–Si": 4.0, "Si–Ti": -9.4, "Ti–Ti": 6.7}, "shortest_distances_A": {"Si–Si": {"here": 2.27, "in_the_bulk": 2.39}, "Si–Ti": {"here": 2.38, "in_the_bulk": 2.56}, "Ti–Ti": {"here": 2.62, "in_the_bulk": 3.19}}, "roomiest_hole's_distance_to_its_atoms_A": {"here": 2.14, "in_the_bulk": 2.04}}, "structure": {"repeat_in_the_plane_A": [[8.9674, 0.0, 0.0], [-2.2779, 16.602, 0.0]], "lower_crystal": {"fills_the_heights_below_A": 0.0, "vectors_A": [[-2.8113, 4.1505, 0.0], [-6.1561, -4.1505, 0.0], [1.4668, 0.9889, 3.1697]], "atoms_A": [["Ti", 2.485, 3.927, -1.347], ["Ti", -0.607, 3.385, -1.823], ["Ti", 1.051, 5.98, -3.407], ["Ti", 0.827, 1.332, 0.237], ["Si", 0.513, 5.52, -0.933], ["Si", 1.365, 1.792, -2.237], ["Si", 3.115, 4.25, -3.822], ["Si", -1.237, 3.062, 0.652]]}, "atoms_between_A": [["Ti", 0.835, 1.33, 0.209], ["Ti", 6.994, 5.48, 0.21], ["Ti", 1.357, 13.791, 0.262], ["Ti", 4.162, 9.639, 0.267], ["Si", 7.735, 3.059, 0.621], ["Si", 4.922, 7.21, 0.641], ["Si", -0.704, 15.511, 0.667], ["Si", 2.092, 11.369, 0.688], ["Si", 0.038, 6.934, 0.899], ["Si", 2.842, 2.777, 0.91], ["Si", 3.365, 15.23, 0.95], ["Si", 6.167, 11.089, 0.963], ["Ti", 0.869, 4.371, 1.313], ["Ti", 7.029, 8.529, 1.344], ["Ti", 3.666, 0.212, 1.345], ["Ti", 4.191, 12.674, 1.373], ["Ti", 3.972, 4.912, 1.802], ["Ti", 1.137, 9.079, 1.824], ["Ti", 6.772, 0.753, 1.825], ["Ti", -1.675, 13.221, 1.865], ["Si", 2.0, 6.515, 2.191], ["Si", 4.794, 2.344, 2.228], ["Si", -0.845, 10.679, 2.256], ["Si", 5.317, 14.782, 2.287], ["Si", -0.104, 2.076, 2.484], ["Si", 6.062, 6.238, 2.488], ["Si", 3.233, 10.385, 2.542], ["Si", 0.406, 14.515, 2.563], ["Ti", 6.793, 3.805, 2.901], ["Ti", 3.996, 7.955, 2.932], ["Ti", -1.653, 16.254, 2.935], ["Ti", 1.154, 12.094, 3.013], ["Ti", -0.492, 6.483, 3.34], ["Ti", 2.3, 2.297, 3.381], ["Ti", 2.827, 14.758, 3.421], ["Ti", 5.631, 10.661, 3.444], ["Si", 0.226, 4.057, 3.774], ["Si", 6.37, 8.248, 3.801], ["Si", 0.77, 16.475, 3.825], ["Si", 3.566, 12.358, 3.861], ["Si", 1.541, 7.929, 4.059], ["Si", 4.294, 3.75, 4.096], ["Si", 4.82, 16.188, 4.133], ["Si", -1.319, 12.075, 4.165], ["Ti", 2.34, 5.371, 4.447], ["Ti", -0.452, 9.538, 4.482], ["Ti", 5.139, 1.175, 4.535], ["Ti", 5.67, 13.668, 4.688], ["Ti", 5.411, 5.93, 4.939], ["Ti", 8.206, 1.75, 4.961], ["Ti", 2.577, 10.078, 4.999], ["Ti", -0.213, 14.214, 5.123], ["Si", 6.25, 3.325, 5.374], ["Si", -2.16, 15.874, 5.426], ["Si", 3.437, 7.563, 5.462], ["Si", 7.56, 7.248, 5.531], ["Si", 1.345, 3.047, 5.603], ["Si", 0.527, 11.675, 5.612], ["Si", 1.973, 15.467, 5.716], ["Si", 4.648, 11.364, 5.742], ["Ti", 2.131, 0.698, 6.059], ["Ti", 8.241, 4.8, 6.096], ["Ti", 2.533, 13.021, 6.114], ["Ti", 5.488, 8.978, 6.189], ["Ti", 0.954, 7.416, 6.437], ["Ti", 3.759, 3.22, 6.62], ["Ti", 7.064, 11.625, 6.669], ["Ti", 4.46, 15.651, 6.692], ["Si", 1.722, 4.934, 6.871], ["Si", -1.048, 9.23, 6.918], ["Si", 4.69, 0.715, 7.038], ["Si", 5.837, 4.787, 7.174], ["Si", 6.922, 14.149, 7.227], ["Si", 8.474, 0.713, 7.288], ["Si", 4.672, 13.119, 7.342], ["Si", 3.332, 9.817, 7.475], ["Ti", 3.793, 6.148, 7.577], ["Si", 0.381, 15.39, 7.629], ["Ti", 6.518, 2.354, 7.745], ["Ti", 6.957, 6.993, 7.847], ["Ti", 0.973, 10.448, 7.859], ["Ti", 0.507, 2.791, 7.995], ["Si", 5.291, 10.82, 8.36], ["Si", 2.382, 7.912, 8.571], ["Ti", 2.74, 14.548, 8.615], ["Ti", -0.058, 13.091, 8.682], ["Si", -0.009, 8.204, 8.748], ["Si", 7.653, 4.568, 8.818], ["Ti", 0.799, 5.91, 8.933], ["Ti", 3.34, 1.162, 9.021], ["Si", 2.388, 3.832, 9.109], ["Ti", -1.668, 16.073, 9.138], ["Si", 4.661, 3.77, 9.167], ["Ti", 7.467, 10.098, 9.382], ["Si", 5.511, 6.091, 9.507], ["Ti", 5.942, 13.155, 9.518], ["Ti", 3.089, 11.649, 9.631], ["Ti", 4.644, 8.553, 9.645], ["Si", 4.758, 15.796, 9.71], ["Si", 0.794, 15.373, 10.002], ["Si", 5.581, 1.791, 10.104], ["Si", 1.271, 1.737, 10.204], ["Ti", 3.199, 5.818, 10.441], ["Si", 0.651, 11.263, 10.45], ["Ti", 7.651, 7.096, 10.688], ["Ti", 1.51, 8.756, 10.689], ["Si", 5.494, 10.922, 10.755], ["Ti", 0.331, 4.101, 10.763], ["Si", -1.11, 14.218, 10.812], ["Si", 3.804, 13.852, 10.851], ["Ti", 7.89, 1.29, 11.079], ["Ti", 6.187, 4.287, 11.259], ["Ti", 2.751, 16.302, 11.355], ["Ti", 3.416, 2.814, 11.499], ["Si", 1.083, 6.453, 11.586], ["Si", 3.562, 9.85, 11.598], ["Si", 5.255, 6.925, 11.663], ["Ti", 1.362, 13.511, 11.698], ["Si", -0.613, 9.451, 11.72], ["Ti", -1.463, 11.976, 11.976], ["Ti", -0.334, 16.552, 11.986], ["Ti", 5.81, 15.006, 12.17], ["Si", 1.012, 2.445, 12.449], ["Si", 5.869, 2.075, 12.45], ["Si", 8.141, 5.399, 12.549], ["Ti", 5.997, 9.156, 12.601], ["Si", 4.138, 5.02, 12.627], ["Ti", 4.371, 12.135, 12.717], ["Ti", 3.123, 7.568, 12.899], ["Ti", 1.511, 10.603, 12.972], ["Si", 3.426, 14.643, 13.1], ["Si", -0.659, 14.293, 13.155], ["Si", 3.911, 1.005, 13.264], ["Si", 8.808, 0.585, 13.335], ["Ti", 1.704, 4.723, 13.447], ["Ti", 0.034, 7.735, 13.586], ["Ti", 7.841, 3.145, 13.708], ["Si", -0.887, 10.3, 13.9], ["Ti", 6.175, 6.193, 13.934], ["Si", 6.345, 13.196, 13.963], ["Si", 3.983, 9.904, 13.972], ["Si", 2.263, 12.801, 14.048], ["Ti", 6.401, 0.279, 14.184], ["Ti", 4.743, 3.325, 14.424], ["Ti", 1.308, 15.352, 14.429], ["Ti", 1.912, 1.781, 14.692], ["Si", 3.765, 5.891, 14.784], ["Si", 2.031, 8.812, 14.825], ["Si", -0.304, 5.496, 14.85], ["Si", 6.925, 8.419, 14.905], ["Ti", -0.138, 12.515, 14.925], ["Ti", -1.804, 15.519, 15.14], ["Ti", 5.979, 10.953, 15.215], ["Ti", 4.328, 13.974, 15.397], ["Si", 8.462, 1.471, 15.531], ["Si", 4.394, 1.089, 15.599], ["Si", 6.71, 4.393, 15.681], ["Si", 2.633, 4.013, 15.742], ["Ti", 4.525, 8.114, 15.789], ["Ti", 2.878, 11.12, 15.93]], "upper_crystal": {"fills_the_heights_above_A": 16.0, "vectors_A": [[-8.9674, 0.0, 0.0], [2.2779, -16.602, 0.0], [4.6826, -4.4024, 0.7914]], "atoms_A": [["Ti", 5.969, 10.954, 15.255], ["Ti", 2.868, 11.123, 15.954], ["Ti", 4.528, 8.096, 15.77], ["Ti", 4.31, 13.981, 15.439], ["Si", 3.999, 9.888, 14.004], ["Si", 4.838, 12.189, 17.205], ["Si", 6.587, 9.27, 17.1], ["Si", 2.25, 12.807, 14.109]]}}, "notes_on_the_results": {"doubts": ["Fewer than two of the independent searches ended on a form that r²SCAN puts within 0.03 J/m² of this one, so a lower one may well exist.", "In LAK: a crystal's potential in the slab strays from its bulk's by over 0.15 eV somewhere, so the slab may be too short."]}, "run_times": ["r²SCAN relaxation of the bulk, in our DFT code (8 atoms): 14 s on one H100.", "r²SCAN relaxation of the two strained crystals, in our DFT code (8 atoms): 38 s on one H100.", "search for the boundary's low forms, on the learned potentials PET-MAD-XS and PET-MAD, 5 runs: 7,620 to 7,662 s each on 32 vCPUs (AMD EPYC).", "anneals by molecular dynamics, and relaxations with a learned potential, and not DFT, 3 runs (316 to 332 atoms): 628 to 771 s each on one shared H100.", "r²SCAN relaxation of a form of the boundary, in our DFT code, 20 runs (312 to 336 atoms): 17 to 29 s each on one H100.", "r²SCAN single points of the grains' perfect crystals, in our DFT code, 2 runs (8 atoms): 7 to 15 s each on one H100.", "r²SCAN single point of the bicrystal, in our DFT code, 2 runs (320 to 332 atoms): 105 to 131 s each on one H100.", "PBEsol relaxation of the bulk, in our DFT code (8 atoms): 16 s on one H100.", "PBEsol single point of the bicrystal, in our DFT code (320 atoms): 62 s on one H100.", "PBEsol single points of the grains' perfect crystals, in our DFT code (8 atoms): 18 s on one H100.", "RPBE relaxation of the bulk, in our DFT code (8 atoms): 15 s on one H100.", "RPBE single point of the bicrystal, in our DFT code (320 atoms): 71 s on one H100.", "RPBE single points of the grains' perfect crystals, in our DFT code (8 atoms): 12 s on one H100.", "r²SCAN transmission in our DFT code, 2 runs (464 to 470 atoms): 275 to 278 s each on one H100.", "PBEsol transmission in our DFT code (464 atoms): 257 s on one H100.", "LAK transmission in our DFT code (464 atoms): 936 s on one H100."]}